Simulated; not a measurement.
{"formula": "Ag3HgBr2F6", "space_group": "C2/m", "property": "magnetic ground state among collinear orders", "method": {"name": "r²SCAN", "program": "dft", "known_error": "On insulators without a U in our tests, it told rightly whether a magnet has a net moment or is an antiferromagnet in 124 of 135, missed measured ordered moments by 0.4 μB on average, and gave an order to 9 of 22 that really have none. Its competing phases and elements may have used any of our builds. Put on one zero, their energies agreed within 0.13 meV per atom in nine of ten, but about one magnetic run in fifty ended in another state."}, "notes": ["The moments are spins alone, and a site's is that within a sphere whose radius is about 0.4 of its atom's shortest bond.", "A label such as Ag1 counts that element's sites, in the structure's order.", "The values with spin–orbit coupling rest on a further run, with no atom moved and the spins started along c. All the others leave it out."], "caution": "Some of these results are doubtful; see the notes after them.", "values": {"magnetic_order": "antiferromagnetic", "kind_of_order_is_decided_in_this_method": true, "net_moment_μB_per_formula_unit": 0.0, "site_moments_μB": {"Ag1": [0.36, -0.36], "Ag2": [0.32, -0.32], "Br": [0.18, -0.18]}, "with_spin_orbit": {"sizes_of_spin_moments_μB": {"Ag": 0.32, "Br": 0.17}}, "without_it_on_the_same_k_points": {"sizes_of_spin_moments_μB": {"Ag": 0.33, "Br": 0.18}}, "list_of_orders": [{"order": "the ground state's order (spins opposed in all of the Ag1–Ag2 pairs at 4.01 Å, all of the Ag2–Ag2 pairs at 5.46 Å and none at 6.92 Å)", "energy_meV_per_magnetic_atom": -4.4}, {"order": "parallel spins (0.3 μB on only 2/3 of the Ag)", "energy_meV_per_magnetic_atom": 0}, {"order": "spins opposed in none of the Ag2–Ag2 pairs at 5.46 Å and all at 6.92 Å (0.2 μB on only 1/3 of the Ag)", "energy_meV_per_magnetic_atom": 3.1}]}, "structure": {"cell": {"a": 12.67, "b": 6.876, "c": 5.536, "beta": 105.96}, "sites": [["Ag", "2a", 0, 0, 0], ["Ag", "4f", 0.25, 0.25, 0.5], ["Hg", "2d", 0, 0.5, 0.5], ["Br", "4i", 0.1909, 0, 0.7781], ["F", "4i", 0.344, 0, 0.3035], ["F", "8j", 0.0901, 0.2176, 0.2459]], "relaxed_in": "r²SCAN", "starting_structure": "a calculated one from the Alexandria database"}, "ground_state": {"method": "r²SCAN", "program": "dft", "energy_above_hull_meV_per_atom": 69}, "notes_on_the_results": {"notes": ["By their coarse meshes of k-points, the list's energies can be several meV off.", "Spins are parallel out to 3.44 Å, and opposed in all of the Ag1–Ag2 pairs at 3.98 Å and in none at 5.05 Å.", "This is the lowest state found from 12 collinear starts. The list's distances and energies, per Ag, are from rougher runs with fewer k-points, on the structure relaxed from parallel spins. With the two compared states relaxed and with the full k-points, this state lies 11.0 meV per Ag below parallel spins. The list leaves out further states, from +3.9 up.", "The ground state's band edges weren't searched for again with spin–orbit coupling, so its gap with that may be too wide.", "Without a U, the gap in r²SCAN of a compound with moments on an open d shell can be several times too narrow."]}}